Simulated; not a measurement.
{"formula": "IrPTe", "space_group": "Pbca", "property": "self-trapping of a carrier as a small polaron", "of": {"carrier": "hole"}, "method": {"name": "r²SCAN supercell at one k-point, searched from several distortions in PBEsol, with the carrier's self-interaction avoided by taking its energy from an orbital of the distorted, neutral cell and its forces from a run with a twentieth of it", "program": "VASP 6.6.1, with our DFT code for the permittivities", "known_error": "In 34 cases in oxides and halides, of which only three were free holes, it agreed with measurement on whether a carrier traps itself."}, "notes": ["A starting distortion around a single atom was calculated for Ir, Te and P. Much of the valence-band top lies on Ir.", "The values leave out spin–orbit coupling.", "The remaining notes are on the crystal's structure and ground state.", "A real form can lie above another if it is made at high pressure or temperature. DFT can also misrank two forms, as r²SCAN puts rutile above anatase, and hcp Co above bcc."], "caution": "The crystal's structure or ground state is in some doubt; see the notes after the results.", "values": {"trapping_energy_eV": 0.0}, "structure": {"cell": {"a": 6.069, "b": 6.089, "c": 12.305}, "sites": [["Ir", "8c", 0.0209, 0.174, 0.1418], ["P", "8c", 0.123, 0.5455, 0.1898], ["Te", "8c", 0.1197, 0.2112, 0.9271]], "relaxed_in": "r²SCAN", "starting_structure": "a calculated one from the Materials Project"}, "ground_state": {"method": "r²SCAN", "program": "our DFT code", "energy_above_hull_meV_per_atom": 36, "magnetic_order": "none"}, "notes_on_the_results": {"notes": ["The supercell has 96 atoms, and its images lie 12.2 Å apart. In that cell, at one mean-value k-point, away from Γ, VASP relaxed three starting distortions with PBEsol, in which none bound the hole, and then the likeliest of them with r²SCAN. In r²SCAN, at that k-point, the undistorted cell's highest filled orbital is 56% on Ir, 28% on Te and 16% on P, counting only what lies within spheres about the atoms.", "No self-trapped hole was found. From the likeliest starting structure it spread too far to count as localised in both functionals, even when the forces that it exerts on the atoms were artificially increased. So the trapping energy is given as 0. A large polaron, wider than the cell, isn't ruled out.", "The remaining notes are on the crystal's structure and ground state.", "Another structure of this formula, one built by analogy with a form of IrAsTe, in space group P2_13, lies 28 meV per atom below the crystal.", "Without spin–orbit coupling, a narrow gap in r²SCAN of a compound of Sb, Te, Hg or Tl can be too wide as well as too narrow."]}, "run_times": {"this_property": ["Our DFT code, r²SCAN single point (24 atoms, 24 k-points): 15 s on 4 vCPUs (AMD EPYC).", "Our DFT code, r²SCAN DFPT Γ-point phonons, permittivity and Born charges with their ground state (24 atoms, 48 k-points, further k-points of its own for the field's response): 3.3 min on 16 vCPUs (AMD EPYC)."]}}